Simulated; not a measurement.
{"formula": "EuGa2I6", "space_group": "R3", "property": "band gap", "method": {"name": "HSE06, without phonons or spin–orbit coupling, but for the values that name the coupling", "program": "our DFT code", "known_error": "In our tests on three rock-salt chalcogenides of divalent europium, HSE06's gap was 1 to 1.5 eV narrower than the measured one, and we have no test on its other compounds."}, "notes": ["The least direct gap is taken within one spin.", "With divalent europium this gap depends on the code: VASP's is usually about 0.3 eV narrower than our DFT code's.", "HSE06's band edges were sought on its k-mesh, at points where the ground state's bands lie at or near their edges, and where its own levels pointed to a narrower gap. So a place that symmetry doesn't fix is usually taken from those bands, and is only rough.", "That is with the moments along c, and is only an estimate, since a magnet's band edges may be other states in the two methods.", "Coordinates of k are in the reciprocal axes of the conventional cell.", "The remaining notes are on the crystal's structure and ground state.", "r²SCAN can make the volume of a compound of divalent Eu 5% too small.", "r²SCAN puts europium's filled 4f states too high, so the real gap may be much wider than r²SCAN's.", "r²SCAN+rVV10 can choose the wrong magnetic order, or give one to a crystal that really has none."], "caution": "The crystal's structure or ground state is in some doubt; see the notes after the results.", "structure": {"cell": {"a": 7.418, "c": 23.155}, "sites": [["Eu", "3a", 0, 0, 0], ["Ga", "3a", 0, 0, 0.2811], ["Ga", "3a", 0, 0, 0.3843], ["I", "9b", 0.0023, 0.3383, 0.0909], ["I", "9b", 0.0036, 0.6673, 0.9081]], "relaxed_in": "r²SCAN+rVV10", "starting_structure": "a guess, made by putting other elements into another crystal's structure, and relaxing or resizing it with learned potentials"}, "values": {"band_gap_eV": 3.0, "gap_type": "between opposite spins", "valence_top_at": "Γ", "conduction_bottom_at": "near k = (0.32, 0.34, 0.29)", "least_direct_gap_eV": 3.05, "least_direct_gap_at": "near k = (0.32, 0.34, 0.29)", "band_gap_with_spin_orbit_eV": 2.73}, "ground_state": {"method": "r²SCAN+rVV10", "program": "our DFT code", "energy_above_hull_meV_per_atom": 0, "band_gap_eV": 1.03, "band_gap_with_spin_orbit_eV": 0.76, "magnetic_order": "ferromagnetic", "kind_of_order_is_decided_in_this_method": false}, "notes_on_the_results": {"notes": ["The valence top is in the majority spin, and the conduction bottom in the other.", "The gap with spin–orbit coupling is HSE06's, less the 0.27 eV that the coupling takes from the gap in r²SCAN+rVV10 on this structure.", "The remaining notes are on the crystal's structure and ground state.", "The magnetic order is undecided, since the lowest states are too close to rank with confidence. The spins lie 7.4 Å or more apart and hardly couple, so they would be paramagnetic at all but the lowest temperatures."]}, "run_times": {"this_property": ["Our DFT code, HSE06 single point with band energies (9 atoms, 25 k-points, bands at 6 k-points, spin-polarised): 80 s on 16 vCPUs (Intel Xeon)."]}}